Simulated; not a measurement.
{"formula": "Rb2PbRh3F12", "space_group": "R-3m", "property": "band gap", "method": {"name": "HSE06, without phonons or spin–orbit coupling", "program": "dft", "known_error": "In our tests HSE06 and r²SCAN disagreed on which magnets are half-metals, as on Co₂MnSi and Co₂FeSi, and we have no test of one spin's gap against measurement."}, "notes": ["HSE06 exaggerates a metal's splitting of the spins, and can make a half-metal of one that really has no such gap, or no moments.", "The calculation keeps the crystal's symmetry, so it could miss a gap that needs orbitals or charges to order, or atoms to pair.", "Spin–orbit coupling, which is left out, can open a gap in a partly filled 4d or 5d shell.", "An atomic sphere holds only a third to three quarters of a 4d or 5d ion's spin.", "The remaining notes are on the crystal's structure and ground state.", "Without a U, r²SCAN can turn an insulating oxide or halide with moments into a metal.", "r²SCAN can give a metal moments that are too large, or that the real one lacks, and can choose the wrong order."], "caution": "The crystal's structure or ground state is in some doubt; see the notes after the results.", "structure": {"cell": {"a": 7.581, "c": 17.564}, "sites": [["Rb", "6c", 0, 0, 0.3873], ["Pb", "3a", 0, 0, 0], ["Rh", "9d", 0.5, 0, 0.5], ["F", "18h", 0.1335, 0.8665, 0.1484], ["F", "18h", 0.1542, 0.8458, 0.7206]], "relaxed_in": "r²SCAN", "starting_structure": "a calculated one from the Alexandria database"}, "values": {"band_gap_eV": 0.0, "gap_of_one_spin_eV": 3.55, "sizes_of_the_largest_moments_within_atomic_spheres_μB": {"Rh": 0.26}}, "ground_state": {"method": "r²SCAN", "program": "dft", "energy_above_hull_meV_per_atom": 54, "band_gap_eV": 0.0, "band_gap_with_spin_orbit_eV": 0.0, "magnetic_order": "ferromagnetic", "kind_of_order_is_decided_in_this_method": false}, "notes_on_the_results": {"notes": ["It is a half-metal in HSE06: the minority spin has a gap of 3.55 eV, with the Fermi level about 2.3 eV above the gap's lower edge.", "In r²SCAN it is a half-metal too.", "The remaining notes are on the crystal's structure and ground state.", "The magnetic order is undecided, since the lowest states are too close to rank with confidence.", "The ground state's Fermi level lies about 0.2 eV above a gap of about 1.0 eV, with 1 electron between them for every 18 atoms."]}, "run_times": {"this_property": ["HSE06 single point with band energies (18 atoms, 4×4×4 k-mesh, bands at 3 k-points, spin-polarised): 2.5 min on 16 vCPUs (Intel Xeon).", "HSE06 single point with band energies (18 atoms, 4×4×4 k-mesh, bands at 3 k-points, spin-polarised): 1.9 min on 32 vCPUs (Intel Xeon).", "PBEsol+U single point, 2 runs (18 atoms, 2×2×2 k-mesh, spin-polarised): 14 to 16 s each on 4 vCPUs (Intel Xeon).", "PBEsol+U search for the lowest filling of the orbitals (18 atoms, 2×2×2 k-mesh, spin-polarised, light settings): 81 s on 4 vCPUs (Intel Xeon).", "Together these used 1.8 vCPU-hours."]}}